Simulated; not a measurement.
{"formula": "La5Fe3Al2", "space_group": "I2_13", "property": "magnetic moments under pressure", "method": {"name": "r²SCAN, from cells of slightly less and more volume with the shape and atoms relaxed, at 0 K", "program": "dft", "known_error": "In our tests of r²SCAN on three strongly magnetic metals, the net moment's fall with pressure was within 12% of the measured one in two of them, but three times too small in YFe₂, and in 29 crystals whose d ln m/d ln V was 1 or more, another meta-GGA found no magnetic order in half, and typically differed by a factor of two in the rest."}, "notes": ["The remaining notes are on the crystal's structure and ground state.", "r²SCAN puts the magnetic metals Cr, Fe and Co too low in energy beside many of their compounds, so one that has been made can seem unstable, most of all where that element is among its competing phases.", "r²SCAN can give a metal moments that are too large, or that the real one lacks, and can choose the wrong order."], "caution": "Some of these results are doubtful; see the notes after them.", "structure": {"cell": {"a": 9.975}, "sites": [["La", "8a", 0.1035, 0.1035, 0.1035], ["La", "12b", 0.44, 0, 0.25], ["Fe", "12b", 0.8577, 0, 0.25], ["Al", "8a", 0.2932, 0.2932, 0.2932]], "relaxed_in": "r²SCAN", "starting_structure": "a guess, made by putting other elements into another crystal's structure, and relaxing or resizing it with learned potentials"}, "values": {"log_moment_slope_with_log_volume": 1.55, "hydrostatic_bulk_modulus_GPa": 43.1}, "ground_state": {"method": "r²SCAN", "program": "dft", "energy_above_hull_meV_per_atom": 214, "magnetic_order": "antiferromagnetic"}, "notes_on_the_results": {"notes": ["Those differ slightly, which adds to the error of any difference between the runs, and can by itself fail a check.", "With 2% less and more volume (steps of 0.02 in ln V), and the shape and atoms relaxed, in the same magnetic order, the pressure changes by +0.89 and −0.83 GPa, which is a bulk modulus of 43.1 GPa.", "The integral of the spin density's size, which is 1.02 μB per atom, changes by −3.19% when squeezed and by +3.01% when stretched, so d ln m/d ln V is 1.55.", "Its elastic constants didn't settle whether the structure is mechanically stable, and these results are for it with its symmetry kept.", "The remaining notes are on the crystal's structure and ground state.", "A non-collinear magnetic order, of which none was calculated, is likely to be lower.", "In its magnetic order, a distortion strains the crystal by up to 0.8% and shifts atoms by up to 0.05 Å, which is averaged out in the structure that is given."]}, "run_times": {"this_property": ["r²SCAN relaxation in a fixed cell, 6 runs (40 atoms, 96 k-points, spin-polarised): from 4.7 min (4 steps) to 20 min (5 steps) on 16 vCPUs, summing to 60 min.", "r²SCAN relaxation in a fixed cell (40 atoms, 96 k-points, spin-polarised, 7 steps): 2.0 h on 16 vCPUs (Intel Xeon).", "Together these used 48 vCPU-hours."]}}